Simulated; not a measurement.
{"formula": "PdRhF6", "space_group": "P2_1/c", "property": "relaxed structure and formation energy", "method": {"name": "r²SCAN", "program": "dft", "known_error": "On oxides and halides in our tests, it missed measured formation enthalpies by 0.07 eV per atom and volumes by 1% on average. Its competing phases and elements may have used any of our builds. Put on one zero, their energies agreed within 0.13 meV per atom in nine of ten, but about one magnetic run in fifty ended in another state."}, "notes": ["A learned potential took the relaxation's first steps, and DFT finished it. No distortion of lower symmetry was looked for, except any that an order of spins or orbitals brings, so the crystal may be unstable against one.", "The hull is built from a list of measured and predicted phases of these elements, in the same method. Most of those were relaxed by a learned potential and then loosely by DFT, which in a few left the potential's cell as it was.", "In our tests the cohesive energies of 22 transition metals missed by 0.4 eV per atom on average, and a compound carries its elements' errors in proportion.", "A label such as F1 counts that element's sites, in the structure's order.", "The formation energy is relative to fcc Pd (ferromagnetic in r²SCAN, unlike the real metal; the moments lower that metal by about 10 meV per Pd atom), fcc Rh and F₂ molecules.", "r²SCAN can choose the wrong magnetic order, or give one to a crystal that really has none."], "caution": "Some of these results are doubtful; see the notes after them.", "values": {"formation_energy_eV_per_atom": -1.622, "energy_above_hull_meV_per_atom": 25, "cohesive_energy_eV_per_atom": 3.47, "band_gap_eV": 0.33, "gap_is_direct": false, "least_direct_gap_eV": 0.42, "density_g_per_cm3": 5.35, "volume_Å3_per_atom": 12.55, "magnetic_order": "antiferromagnetic", "kind_of_order_is_decided_in_this_method": true, "net_moment_μB_per_formula_unit": 0.0, "dimensions_of_bonding": 3, "is_polar": false, "nearest_neighbours_Å": {"Rh–F": 1.95, "Pd–F": 2.0}, "neighbours": {"Pd": "6 F (2 at 2.00, 2 at 2.02 and 2 at 2.17 Å) [PdF₆ octahedron]", "Rh": "6 F (2 at 1.95 and 4 at 1.96 Å) [RhF₆ octahedron]", "F1": "1 Rh at 1.96 Å and 1 Pd at 2.00 Å (Rh–F–Pd 133°)", "F2": "1 Rh at 1.96 Å and 1 Pd at 2.02 Å (Rh–F–Pd 132°)", "F3": "1 Rh at 1.95 Å and 1 Pd at 2.17 Å (Rh–F–Pd 135°)"}, "shortest_distances_of_other_pairs_Å": {"Pd–Rh": 3.63}, "lowest_mixture_of_other_formulas": [{"formula": "PdF3", "space_group": "R-3", "share_of_atoms": 0.5, "formation_energy_eV_per_atom": -1.483, "structure_is_from": "our own calculations"}, {"formula": "RhF3", "space_group": "R-3c", "share_of_atoms": 0.5, "formation_energy_eV_per_atom": -1.811, "structure_is_from": "the Materials Project"}], "energy_above_that_mixture_meV_per_atom": 25}, "structure": {"cell": {"a": 4.931, "b": 5.336, "c": 9.026, "beta": 122.28}, "sites": [["Pd", "2a", 0, 0, 0], ["Rh", "2d", 0.5, 0, 0.5], ["F", "4e", 0.0988, 0.1765, 0.4271], ["F", "4e", 0.2634, 0.6838, 0.4243], ["F", "4e", 0.4136, 0.0509, 0.2642]], "relaxed_in": "r²SCAN", "before_relaxation": {"source": "a calculated one from the Alexandria database", "space_group": "P2_1/c", "cell": {"a": 5.088, "b": 5.485, "c": 9.188, "beta": 122.96}, "sites": [["Pd", "2a", 0, 0, 0], ["Rh", "2d", 0.5, 0, 0.5], ["F", "4e", 0.1071, 0.1762, 0.4289], ["F", "4e", 0.2645, 0.6897, 0.4268], ["F", "4e", 0.41, 0.0404, 0.2631]]}}, "notes_on_the_results": {"notes": ["Through its 6 F, Pd shares corners with 6 Rh. Through its 6 F, Rh shares corners with 6 Pd.", "Another structure of this formula, one built by analogy with a form of NiRhF₆, in space group R-3, lies 10 meV per atom below the crystal. That structure has a formation energy of −1.632 eV per atom and 12.3 Å³ per atom, and is listed with 8 atoms in its primitive cell. On its own mesh of k-points, that structure's gap is zero in r²SCAN (a full calculation may find another magnetic order, and a gap that differs by about 1 eV).", "The band gap is indirect, from the zone-boundary point k = (0.5, 0.5, −0.5) to the zone-boundary point k = (0, 0.5, 0). The least direct gap lies at the zone-boundary point k = (0, 0.5, 0). Here k is in the reciprocal axes of the conventional cell.", "Without a U, the gap in r²SCAN of a compound with moments on an open d shell can be several times too narrow."]}, "run_times": {"relaxation_and_ground_state": ["The learned potential PET-MAD, first guess at the structure, which DFT may not use (16 atoms): 12 s on 4 vCPUs (AMD EPYC).", "r²SCAN single point, 2 runs (16 atoms): 12 s (96 k-points, light settings) and 18 s (54 k-points, spin-polarised) on 4 vCPUs (AMD EPYC).", "r²SCAN single point, 13 runs (spin-polarised): from 7 s (16 atoms, 100 k-points, light settings) to 29 s (32 atoms, 50 k-points, light settings) on 16 vCPUs (AMD EPYC), summing to 3.4 min.", "r²SCAN relaxation (16 atoms, 200 k-points, spin-polarised, 11 steps): 46 s on 16 vCPUs (AMD EPYC).", "r²SCAN single point with band energies, 2 runs (16 atoms, 200 k-points, spin-polarised): 22 s (bands at 61 k-points) and 35 s (bands at 331 k-points) on 16 vCPUs (AMD EPYC).", "Together these used 84 vCPU-minutes."]}}